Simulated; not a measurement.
{"material": "amorphous SrTiO₃", "defect": "Ba in place of Sr", "method": "These results are calculated by density functional theory, in the hybrid HSE06 unless a key names another functional. The film is modelled by 6 periodic cells, with no surface, which were chosen from 8 for a low energy and a wide gap. First the learned potential PET-MAD-S 1.6 quenched them from the melt at about 60 K/ps, with springs to keep hot anions from pairing. r²SCAN then aged each by keeping whichever of over 100 local disturbances lowered it, and r²SCAN+rVV10 relaxed it to zero stress. Plain r²SCAN then relaxed its atoms once more. Each site is a random Sr atom of a cell. The film only relaxes about the defect, and isn't melted or annealed with it, so an impurity that was there during growth may be bonded otherwise. Our plane-wave PAW DFT code relaxed each charge at fixed volume and spin, first in r²SCAN (500 eV) from distorted starts and from the neighbouring charges' structures, and then in HSE06 (450 eV) from the best of those, at Γ. Spin–orbit coupling and zero-point motion are left out. Charged cells have Kumagai and Oba's correction, and vertical levels that of Gake et al., both in our own code, with the film's dielectric constants from perturbation theory in r²SCAN, at Γ in one to three of its cells.", "known_error": "In our tests, mostly on vacancies, H and main-group guests in oxides and nitrides, a site's thermodynamic level in HSE06 moved by 0.05 eV in VASP at the same structures (root mean square), by 0.2 in a cell four times as large, and by 0.2 with 60% more starts, which moved a mean of six sites by 0.1. Most hardly moved, and a few by 1 eV or more. Those starts moved HSE06's vertical levels by 0.4 eV, and formation energies in both HSE06 and r²SCAN by 0.2, apart from two sites in Si₃N₄. Where we compared them, HSE06's gaps of such cells lay from about 1.5 eV under measured ones (SiO₂ and AlN) to about 1 over (Nb₂O₅), so whether a level near an edge is in a real film's gap isn't settled.", "check_against_measurements": "In HSE06, eleven vertical levels in amorphous oxides were 0.9 eV from measured absorption, photoemission and detrapping energies (root mean square), which misses our bar of 0.6, though an absorption also has the attraction that these leave out. The error in a change was 1.2 eV, against 2.1 for predicting none. HSE06's thermodynamic levels in two silicate glasses failed against redox potentials in melts: under 80% of pairs were in order, and changes were worse than predicting none. A melt compensates each charge and these cells don't, and the errors follow the defect's charge, by about 1 eV for each unit.", "definitions": "A level is the Fermi level at which two relaxed charges are equal in energy, whatever barrier lies between them. A vertical level keeps the atoms of its first charge, and has no attraction between electron and hole. Each method's edges are its own highest filled and lowest empty levels of the same cell with nothing added. They can be tail states, and they and the film's own traps can lie on the miscoordinated atoms that a fast quench leaves. U is the level at which a charge gains an electron less that at which it loses one. It is given only at sites where every carrier is on or beside the defect, and the spin on the Ba changes in both steps with no bond between anions made or broken, so its mean needn't be the difference of the mean levels. A carrier counts as spread if under about half of it lies in a sphere of 15 atoms' volume. So small a cell can't hold a shallow, hydrogen-like state. A state with no unpaired electron is spin-restricted. Each method has its own state of each charge, which is the lowest that it found, except that one with a spread carrier has to be 0.7 eV lower to count, and one with a carrier trapped elsewhere 0.5 eV. Charges that weren't tried can be lower, as the film itself can trap further carriers. A bond is any contact within 0.45 Å of the covalent radii's sum that no third atom bridges at over 80°. Formation energies have the Fermi level at the method's own valence edge, and exchange atoms with bcc Ba and fcc Sr. They leave out what the glass itself gained, where undoing the defect shows a gain. If the Ba held all the change, its formal valence would be the charge plus 2. An atom's spin or share is that in its Voronoi cell.", "charges_tried": ["+1", "0", "−1"], "site": "3 of 6", "place_angstrom": [10.15, 5.21, 7.72], "bonds_of_the_Sr_that_was_there_in_r2scan": "O at 2.45, O at 2.48, O at 2.51, O at 2.56, O at 2.57, O at 2.68 Å", "the_host_cells_atoms_by_number_of_bonds_in_r2scan": {"O": {"3": 5, "4": 50, "5": 7, "6": 1}, "Sr": {"6": 7, "7": 8, "8": 5, "9": 1}, "Ti": {"4": 3, "5": 11, "6": 7}}, "structure_before_relaxing_made_from_the_r2scan_host": {"lattice_angstrom": [[11.276, 0.061, 0.362], [0.058, 11.04, -0.125], [0.376, -0.13, 12.025]], "positions_angstrom": {"O1": [2.14, 9.88, 2.9], "O2": [3.63, 4.56, 11.23], "O3": [3.22, 4.97, 8.41], "O4": [2.1, 11.0, 0.43], "O5": [11.29, 9.67, 11.74], "O6": [5.73, 1.64, 10.66], "O7": [7.1, 1.14, 0.83], "O8": [6.98, 6.11, 3.68], "O9": [2.59, 9.4, 5.46], "O10": [4.28, 10.55, 9.58], "O11": [4.63, 5.08, 3.17], "O12": [5.54, 3.71, 0.81], "O13": [1.53, 6.75, 10.02], "O14": [5.35, 9.68, 12.7], "O15": [8.97, 7.04, 8.96], "O16": [0.37, 9.31, 8.55], "O17": [8.07, 4.92, 1.52], "O18": [10.39, 0.98, 8.86], "O19": [9.94, 7.05, 2.75], "O20": [-0.15, 11.78, 5.2], "O21": [0.63, 2.52, 0.6], "O22": [6.67, 8.73, 8.62], "O23": [0.37, 2.01, 3.26], "O24": [2.42, 8.28, 0.55], "O25": [10.29, 5.78, 11.93], "O26": [4.2, 2.72, 5.02], "O27": [6.93, 2.51, 6.36], "O28": [7.71, 4.92, 7.4], "O29": [10.54, 0.25, 1.98], "O30": [6.43, 3.23, 3.22], "O31": [10.13, 1.13, 11.49], "O32": [0.64, 5.27, 1.4], "O33": [10.93, 3.56, 9.68], "O34": [10.04, 6.41, 5.45], "O35": [6.11, 11.62, 7.82], "O36": [1.06, 6.45, 7.1], "O37": [7.2, 9.19, 2.48], "O38": [3.29, 2.39, 9.82], "O39": [5.06, 2.98, 8.04], "O40": [6.09, 7.84, 5.69], "O41": [0.86, 4.46, 4.18], "O42": [3.58, 0.94, 7.33], "O43": [8.44, 3.21, 11.34], "O44": [5.76, 6.49, 1.13], "O45": [10.09, 4.33, 3.09], "O46": [8.73, 1.11, 3.95], "O47": [5.36, 5.22, 5.94], "O48": [4.18, 8.35, 2.67], "O49": [6.08, 4.64, 9.6], "O50": [1.18, 0.4, 10.26], "O51": [10.3, 9.67, 4.11], "O52": [8.26, 2.51, 8.84], "O53": [4.23, 1.44, 2.59], "O54": [9.02, 9.31, 6.89], "O55": [5.28, 0.24, 5.3], "O56": [1.52, 2.73, 6.12], "O57": [1.11, 7.37, 3.73], "O58": [2.7, 3.57, 2.29], "O59": [9.91, 3.28, 6.23], "O60": [3.58, 7.83, 8.31], "O61": [3.52, 6.88, 4.87], "O62": [9.04, 9.82, 9.95], "O63": [7.53, 8.25, 11.92], "Sr64": [7.97, 4.18, 5.0], "Sr65": [3.69, 2.02, 12.33], "Sr66": [8.67, 10.24, 0.58], "Sr67": [9.08, 2.47, 1.73], "Sr68": [6.44, 10.2, 10.55], "Sr69": [2.88, 4.71, 5.82], "Sr70": [5.87, 6.55, 7.92], "Sr71": [1.45, 1.84, 8.29], "Sr72": [8.78, 0.91, 6.92], "Sr73": [6.44, 11.49, 3.05], "Sr74": [0.22, 8.78, 1.76], "Sr75": [10.63, 7.65, 10.56], "Sr76": [1.16, 4.5, 11.0], "Sr77": [7.72, 5.71, 11.25], "Sr78": [2.66, 0.68, 4.68], "Sr79": [0.17, 8.72, 6.07], "Sr80": [8.3, 8.18, 4.55], "Sr81": [3.26, 5.99, 1.32], "Sr82": [2.47, 9.2, 10.27], "Sr83": [4.75, 9.56, 6.96], "Ti84": [6.33, 5.07, 2.27], "Ti85": [11.11, 6.03, 4.12], "Ti86": [11.38, 2.72, 5.44], "Ti87": [0.38, 0.63, 0.08], "Ti88": [5.36, 6.47, 4.74], "Ti89": [2.29, 6.6, 8.41], "Ti90": [4.55, 3.09, 3.28], "Ti91": [6.87, 2.4, 11.86], "Ti92": [0.91, 3.57, 2.28], "Ti93": [6.06, 8.39, 1.34], "Ti94": [9.81, 5.61, 1.68], "Ti95": [2.75, 8.32, 4.05], "Ti96": [10.36, 0.39, 3.93], "Ti97": [4.26, 4.02, 9.63], "Ti98": [9.67, 2.36, 10.08], "Ti99": [4.56, 1.1, 8.98], "Ti100": [6.92, 3.5, 8.09], "Ti101": [8.45, 8.73, 8.5], "Ti102": [3.23, 9.59, 1.41], "Ti103": [5.26, 1.64, 6.4], "Ti104": [10.87, 10.64, 9.9], "Ba105": [10.15, 5.21, 7.72]}}, "gap_in_hse06_ev": 4.63, "gap_in_r2scan_ev": 3.29, "levels": [{"charges": "+1/0", "above_valence_edge_in_hse06_ev": 0.62, "below_conduction_edge_in_hse06_ev": 4.01, "above_valence_edge_in_r2scan_ev": 0.02, "notes_on_hse06": ["Here the spin changes on the atoms beside the Ba, and hardly on the Ba itself."]}, {"charges": "0/−1", "above_valence_edge_in_hse06_ev": 3.8, "below_conduction_edge_in_hse06_ev": 0.83, "above_valence_edge_in_r2scan_ev": 3.2, "notes_on_hse06": ["Here a carrier lies mainly on the film's atoms beyond the defect's first neighbours at charge −1, in a trap that the film has anyway or that the defect made."]}], "vertical_levels": [{"from_charge": "+1", "to_charge": "0", "above_valence_edge_in_hse06_ev": 2.35, "below_conduction_edge_in_hse06_ev": 2.28}], "states_in_hse06": [{"charge": "+1", "unpaired_electrons": 1, "carriers": "on or beside the defect", "lowest_of_the_charges_tried_at_fermi_levels": "below 0.62 eV", "formation_energy_in_r2scan_ev": 0.2, "correction_included_in_hse06_ev": 0.15, "bonds_of_the_added_Ba": "O at 2.56, O at 2.65, O at 2.67, O at 2.69, O at 2.78, O at 2.83, O at 3.17, O at 3.23 Å", "atoms_with_most_spin": [{"atom": "O28", "spin": 0.54, "from_the_added_atom_angstrom": 2.8, "bonds": "Ti at 1.86, Sr at 2.52, Sr at 2.55, Ba at 2.83 Å"}, {"atom": "O47", "spin": 0.44, "from_the_added_atom_angstrom": 5.0, "bonds": "Ti at 1.81, Sr at 2.49, Sr at 2.75, Sr at 2.95 Å"}], "other_minima": [{"uncorrected_energy_over_this_in_hse06_ev": -0.43, "unpaired_electrons": 1, "carriers": "some trapped elsewhere in the film"}, {"uncorrected_energy_over_this_in_hse06_ev": 0.52, "unpaired_electrons": 1, "carriers": "some trapped elsewhere in the film"}], "unpaired_electrons_tried_in_either_method": [1], "starts": {"HSE06": 4, "r²SCAN": 9}, "largest_force_ev_per_angstrom": 0.032, "relaxed_positions_of_atoms_that_moved_over_0.15_angstrom": {"O3": [3.36, 5.11, 8.37], "O28": [7.5, 5.1, 7.09], "O33": [10.97, 3.47, 9.8], "O34": [10.17, 6.47, 5.37], "O36": [1.2, 6.54, 7.01], "O47": [5.56, 5.17, 6.05], "O52": [8.33, 2.85, 8.71], "O56": [1.27, 3.05, 6.38], "O57": [1.24, 7.32, 3.66], "O59": [9.82, 3.25, 6.08], "O61": [3.67, 6.9, 4.92], "Sr64": [8.0, 4.07, 4.81], "Sr70": [5.77, 6.67, 8.02], "Ti100": [6.86, 3.58, 7.96]}}, {"charge": "0", "unpaired_electrons": 0, "lowest_of_the_charges_tried_at_fermi_levels": "above 0.62 eV and below 3.80 eV", "formation_energy_in_r2scan_ev": 0.21, "bonds_of_the_added_Ba": "O at 2.57, O at 2.62, O at 2.64, O at 2.69, O at 2.73, O at 2.75 Å", "unpaired_electrons_tried_in_either_method": [0], "starts": {"HSE06": 1, "r²SCAN": 8}, "largest_force_ev_per_angstrom": 0.009, "relaxed_positions_of_atoms_that_moved_over_0.15_angstrom": {"O33": [11.0, 3.45, 9.81], "O36": [1.19, 6.53, 7.04], "O52": [8.35, 2.63, 8.8], "O56": [1.34, 2.92, 6.29], "O59": [9.83, 3.23, 6.1]}}, {"charge": "−1", "unpaired_electrons": 1, "carriers": "some trapped elsewhere in the film", "lowest_of_the_charges_tried_at_fermi_levels": "above 3.80 eV", "formation_energy_in_r2scan_ev": 3.41, "correction_included_in_hse06_ev": 0.03, "bonds_of_the_added_Ba": "O at 2.57, O at 2.64, O at 2.65, O at 2.68, O at 2.74, O at 2.76, O at 3.16 Å", "atoms_with_most_spin": [{"atom": "Ti87", "spin": 0.86, "from_the_added_atom_angstrom": 6.8, "bonds": "O at 1.91, O at 1.98, O at 2.10, O at 2.11, O at 2.15, O at 2.23 Å"}], "unpaired_electrons_tried_in_either_method": [1], "starts": {"HSE06": 2, "r²SCAN": 11}, "largest_force_ev_per_angstrom": 0.043, "relaxed_positions_of_atoms_that_moved_over_0.15_angstrom": {"O3": [3.34, 5.07, 8.39], "O4": [2.28, 10.94, 0.39], "O33": [10.99, 3.43, 9.82], "O36": [1.2, 6.52, 7.05], "O56": [1.23, 3.05, 6.39], "O59": [9.79, 3.23, 6.05], "Ba105": [10.26, 5.1, 7.75]}}]}